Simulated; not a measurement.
{"formula": "Ba2NiRh", "space_group": "R3m", "property": "optical response and colour of a metal", "method": {"name": "r²SCAN+rVV10", "program": "dft", "known_error": "In our tests on 21 metals, its reflectance near 633 nm missed the measured one by 4 percentage points in the median, but by 19 to 28 in copper, TiN and AuAl₂, and in an earlier test by 38 in VN."}, "notes": ["The spectrum is that of independent particles, without local fields or spin–orbit coupling. The free electrons' damping isn't calculated, but taken as 0.1 eV. The transitions between bands are smeared by 0.1 eV, and their lifetimes, which would smooth peaks and dips, are left out.", "A reflectance is a flat surface's at normal incidence, and the colour is that of its mirror reflection in daylight. They and ε are means over polarisations. The film is free-standing and has that mean ε, and the sunlight is AM1.5G. The sphere is far smaller than the wavelength, and a value for a range is a mean over photon energy. The dip is the lowest clear local minimum from 390 to 750 nm, and its place is only rough.", "These are the figures of the magnetic order that is given, and can change much with that order. The plasma energy and colour can be far off if the moments are false. Local fields would change ε most for light polarised perpendicular to its layers.", "The lowest plasmon is taken as the first energy at which ε₁ rises through zero with an ε₂ under 2, or under 5 if that zero is sharp. The strongest peak of energy loss can lie far higher."], "caution": "The crystal's structure or ground state is in some doubt; see the notes after the results.", "structure": {"cell": {"a": 4.261, "c": 25.181}, "sites": [["Ba", "3a", 0, 0, 0], ["Ba", "3a", 0, 0, 0.1621], ["Ni", "3a", 0, 0, 0.4142], ["Rh", "3a", 0, 0, 0.7478]], "relaxed_in": "r²SCAN+rVV10", "starting_structure": "a calculated one from the Open Quantum Materials Database"}, "values": {"unscreened_plasma_energy_of_free_electrons_eV": 2.19, "least_unscreened_plasma_energy_over_polarisations_eV": 1.52, "polarisation_of_plasmon_and_onset": "across c", "lowest_plasmon_eV": 6.71, "interband_onset_eV": null, "reflectance_percent": {"450 nm": 47, "550 nm": 45, "633 nm": 42, "650 nm": 43}, "permittivity_at_633_nm": {"ε1": 2.7, "ε2": 12}, "dip_in_reflectance": {"wavelength_nm": 610, "reflectance_percent": 42}, "interband_ε2": {"0.5 eV": 15, "0.75 eV": 23, "1 eV": 26, "1.25 eV": 24, "1.5 eV": 18, "2 eV": 12, "3 eV": 11, "5 eV": 3.7}, "colour_CIELAB": {"L*": 72, "a*": -2, "b*": -3, "C*": 3}, "sunlight_absorbed_by_an_opaque_piece_percent": 52, "daylight_through_a_10_nm_film_percent": 33, "width_of_hyperbolic_range_eV": 0.0, "absorption_of_a_small_sphere_in_water_um2_per_um3": {"400 to 700 nm": 18, "700 to 1350 nm": 6.7}, "mean_interband_ε2_from_800_to_2500_nm": 22}, "ground_state": {"method": "r²SCAN+rVV10", "program": "dft", "energy_above_hull_meV_per_atom": 0, "magnetic_order": "ferromagnetic", "kind_of_order_is_decided_in_this_method": false}, "notes_on_the_results": {"notes": ["The free electrons' plasma energy is 2.19 eV (2.5 across c and 1.5 along c). The plasmon is given for light polarised across c, where the crystal conducts best. That polarisation's ε₁ first rises through zero at 0.39 eV, but with an ε₂ of 22 that is too damped to count as a plasmon. The lowest zero that is sharp, or has little loss, is the plasmon at 6.71 eV. By axis, the lowest plasmons are: 6.71 eV (a zero at 0.39 eV is too damped) across c and none under 8 eV (a zero at 0.27 eV is too damped) along c.", "Up to 8 eV, the mean ε₂ of the transitions between bands has a local peak of 27 at 1.1 eV. For light polarised across c, the ε₂ of the transitions between bands is already over 1 at 0.3 eV, the lowest energy that is looked at, so no onset is given. A clear window, in which it stays under 1 just above the plasmon, is looked for only where the plasmon lies under 5 eV.", "At 633 nm, by axis, ε is 1.2 + 14i across c and 5.8 + 8.5i along c. Depending on the polarisation, it reflects 47% across c and 33% along c, a contrast of 14 points.", "The absorption of a small sphere of it in water has no strong, clear peak between 0.5 and 5 eV, but rises to 122 μm² per μm³ by 5 eV. The sphere's plasmon needs ε₁ near −3.5 and a small ε₂.", "From 3.05 eV to 4.16 eV, ε₁ is negative for one polarisation and positive for another, and that is the widest of several such stretches. But to count as hyperbolic it has to be larger in size than ε₂ in both, and no such range is 0.05 eV wide. Within that stretch it comes nearest at 3.56 eV, where ε is −4.2 + 6.4i across c and 2.2 + 7.5i along c.", "The remaining notes are on the crystal's structure and ground state.", "The magnetic order is undecided, since a rougher run with opposed spins, which are slight within the atomic spheres, ended near or below parallel spins and wasn't followed up. DFT often gives a metal weak moments that the real one lacks, so this one's may not be real."]}, "run_times": {"this_property": ["r²SCAN+rVV10 single point with independent-particle optics (4 atoms, 2,048 k-points, 56 empty bands, spin-polarised): 15 min on 16 vCPUs (AMD EPYC)."]}}